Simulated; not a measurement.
{"formula": "Fr2YInI6", "space_group": "Fm-3m", "property": "relaxed structure and formation energy", "method": {"name": "r²SCAN+rVV10", "program": "our DFT code", "known_error": "On compounds with a large volume per atom in our tests, it missed measured formation enthalpies by 0.06 eV per atom and volumes by 1.7% on average."}, "notes": ["A learned potential took the relaxation's first steps, and DFT finished it. No distortion of lower symmetry was looked for, except any that an order of spins or orbitals brings, so the crystal may be unstable against one.", "The values with spin–orbit coupling rest on a further run, with no atom moved. All the others leave it out. In our tests on six compounds, our DFT code and VASP differed by 0.01 eV per atom on average in the coupling's effect on the formation energy.", "The hull is built from a list of measured and predicted phases of these elements, in the same method. Most of those were relaxed by a learned potential and then loosely by DFT, which in a few left the potential's cell as it was.", "Our list of phases has no other structure of this formula, so none was compared.", "Nearly all the compounds of Fr from which the hull is built are copies of like elements' compounds, so a missing competing phase is likelier than usual.", "Francium has no stable isotope, so this crystal is radioactive.", "The gap of a halide in r²SCAN+rVV10 is typically 25 to 35% too narrow, by our tests."], "structure": {"cell": {"a": 12.507}, "sites": [["Fr", "8c", 0.25, 0.25, 0.25], ["Y", "4a", 0, 0, 0], ["In", "4b", 0.5, 0.5, 0.5], ["I", "24e", 0.2399, 0, 0]], "relaxed_in": "r²SCAN+rVV10", "before_relaxation": {"source": "a guess, made by putting other elements into another crystal's structure, with its cell estimated from like compounds, by learned potentials and a fit to DFT's volumes", "space_group": "Fm-3m", "cell": {"a": 12.682}, "sites": [["Fr", "8c", 0.25, 0.25, 0.25], ["Y", "4a", 0, 0, 0], ["In", "4b", 0.5, 0.5, 0.5], ["I", "24e", 0.2397, 0, 0]]}}, "values": {"formation_energy_eV_per_atom": -1.441, "energy_above_hull_meV_per_atom": 45, "band_gap_eV": 2.5, "gap_is_direct": true, "least_direct_gap_eV": 2.5, "density_g_per_cm3": 4.79, "volume_Å3_per_atom": 48.9, "magnetic_order": "none", "formation_energy_with_spin_orbit_eV_per_atom": -1.424, "band_gap_with_spin_orbit_eV": 2.44, "least_direct_gap_with_spin_orbit_eV": 2.44, "dimensions_of_bonding": 3, "is_polar": false, "nearest_neighbours_Å": {"Y–I": 3.0, "In–I": 3.25, "Fr–I": 4.42}, "neighbours": {"Fr": "12 I at 4.42 Å [FrI₁₂ cuboctahedron]", "Y": "6 I at 3.00 Å [YI₆ octahedron]", "In": "6 I at 3.25 Å [InI₆ octahedron]", "I": "1 Y at 3.00 Å, 1 In at 3.25 Å and 4 Fr at 4.42 Å"}, "lowest_mixture_of_other_formulas": [{"formula": "Fr3Y2I9", "space_group": "R-3c", "share_of_atoms": 0.467, "formation_energy_eV_per_atom": -1.717, "structure_is_by_analogy": true}, {"formula": "Fr3YI6", "space_group": "P4_2/m", "share_of_atoms": 0.333, "formation_energy_eV_per_atom": -1.74, "structure_is_by_analogy": true}, {"formula": "InI", "space_group": "Cmcm", "share_of_atoms": 0.2, "formation_energy_eV_per_atom": -0.522, "structure_is_from": "the Materials Project"}], "energy_above_that_mixture_meV_per_atom": 45}, "notes_on_the_results": {"notes": ["Through its 6 I, Y shares corners with 6 In. Through its 6 I, In shares corners with 6 Y. That count leaves out Fr.", "The formation energy is relative to bcc Fr (a calculated form, as the solid has never been made), hcp Y (ferromagnetic in r²SCAN+rVV10, unlike the real metal; the moments lower that metal by about 40 meV per Y atom), fcc In and solid I₂.", "The relaxed crystal is itself among the listed phases, one built by analogy with a form of Cs₂YInI₆.", "No moments survive from a start with parallel spins.", "The band gap is direct, at L."]}, "run_times": {"relaxation_and_ground_state": ["The learned potential PET-MAD, first guess at the structure, which DFT may not use (10 atoms): 14 s on 4 vCPUs (AMD EPYC).", "Our DFT code, r²SCAN+rVV10 single point, 2 runs (10 atoms): 42 s (16 k-points) and 86 s (3×3×3 k-mesh, spin-polarised) on 4 vCPUs (Intel Xeon).", "Our DFT code, r²SCAN+rVV10 relaxation (10 atoms, 3×3×3 k-mesh, 6 steps): 2.4 min on 4 vCPUs (Intel Xeon).", "Our DFT code, r²SCAN+rVV10 relaxation (10 atoms, 5×5×5 k-mesh, 2 steps): 23 s on 16 vCPUs (Intel Xeon).", "Our DFT code, r²SCAN+rVV10 single point with band energies, 2 runs (10 atoms, 3×3×3 k-mesh): 47 s (bands at 12 k-points) and 49 s (bands at 22 k-points) on 4 vCPUs (Intel Xeon).", "Our DFT code, r²SCAN+rVV10+SOC single point with band energies (10 atoms, 16 k-points, bands at 8 k-points): 51 s on 16 vCPUs (Intel Xeon).", "Together these used 45 vCPU-minutes."]}}